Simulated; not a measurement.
{"material": "amorphous SiO₂/largely crystalline HfO₂ with an oxide layer of 75% Ba and 25% Pb", "family": "dipole layers between amorphous silica and largely crystalline hafnia", "design": {"dopant": "Pb", "codopant": "Ba", "share": 75}, "added_cations_1e14_per_cm2": {"Ba": 5.44, "Pb": 1.81}, "method": "Learned potentials made this structure. NEP89 quenched the two films, and PET-MAD relaxed them, and then, with every mass set to 25 u, melted the middle of the stack at 5000 K, held it at 3200 K for 4.5 ps, cooled it to 1400 K in 9 ps and then to 100 K, and relaxed it. r²SCAN at 500 eV (PAW, Γ point, dipole correction) then relaxed it for up to 12 steps, towards 0.12 eV/Å. Atoms tagged 0 stayed where the potentials put them, and those tagged 2 moved as one body. The undoped stacks' and crystalline oxides' values were calculated beforehand in the DFT code, with the same PAW files. A threshold shift is the vacuum step of a blank, which is the same stack with a layer of HfO₂, less this stack's.", "check_against_measurements": "This method missed its check: for six elements, differences between mean shifts were 0.32 V off, where 0.25 was allowed and predicting no change gives 0.44. That supports a large change's direction, and not its size. The other quantities are unchecked. No measured shift was compared for Ba. No measured shift was compared for Pb.", "limits": "There is no silicon channel, gate metal or fixed charge, and the layer was put at the interface by hand. The potentials have no explicit long-range electrostatics. PET-MAD's energies favour large dipoles more than r²SCAN's do, so it probably exaggerates differences between layers. The slab's free faces can set its gap. The melt's height is fixed by an assumed volume for each oxide, which the added thickness mostly repeats.", "note": "This is one small glass. Its step scatters from glass to glass by 0.6 to 1.2 V, depending on the layer, so only the mean of many is a prediction. A state's shares are as the DFT code divides it among the atoms, and another division would give other shares.", "zero_of_the_shifts": "The blank only adds HfO₂ to HfO₂, which should shift nothing, yet its vacuum step lies 0.26 ± 0.05 V from that of the stack with no layer, for an unknown cause. So the zero of these shifts is unsure by about that much, and those from the blank were mostly more negative than the measured ones.", "threshold_shift_of_all_cells_V": {"mean": -1.368, "standard_error": 0.085, "cells": 128, "mean_from_the_stack_with_no_layer": -1.103}, "r2SCAN": {"vacuum_step_hafnia_less_silica_eV": 0.417, "slab_gap_eV": 3.258, "highest_filled_state_shares": {"Si": 0.0, "O": 0.94, "Hf": 0.05, "Ba": 0.01, "Pb": 0.0}, "lowest_empty_state_shares": {"Si": 0.23, "O": 0.57, "Hf": 0.0, "Ba": 0.19, "Pb": 0.01}, "threshold_shift_V": -2.201, "largest_force_left_eV_per_angstrom": 0.086, "dopants": {"Ba": {"effective_coordination_number": 4.9, "oxygen_bond_angstrom": 2.672, "share_of_its_oxygens_on_Si": 0.66, "share_of_its_oxygens_on_Hf": 0.45}, "Pb": {"effective_coordination_number": 3.54, "oxygen_bond_angstrom": 2.35, "share_of_its_oxygens_on_Si": 0.5, "share_of_its_oxygens_on_Hf": 0.62}}, "Si_O_Si_bridges": 42, "oxygens_on_one_Si": 12, "O_O_bonds": 0}, "structure_from_the_learned_potentials": {"cell_angstrom": [10.5, 10.5, 30.0], "elements": "Si Si Si O O Si O Si O O O O O Si O Si O Si O O O Si O O Si O O O O O Si Si Si O Si Si O Si O O O O Si O Si O O O O O Si Si O O O Si Si O O O Si O O Si O O O O O O O O O O Hf O Hf Hf Hf O O Hf O O O O O O Hf Hf O Hf Hf O O Hf Hf O O Hf Hf Hf O O O Hf O Hf O Hf Hf O O O O O Hf O O Hf O O O O O O O O O O Hf O O O O O Hf O O Hf O O O Hf O Ba Ba Ba Ba Pb O O O Pb O O O O Ba Ba", "tags": "0111111110000101010111011111001000110011111001111100000000010000100101112111222211211221122121221212212121112212111211221111212112112221212222211111111111111111", "positions_angstrom": [[6.223, 4.49, 6.671], [6.052, 4.491, 9.778], [8.333, 2.618, 10.834], [3.173, 3.685, 13.896], [7.296, 10.148, 17.06], [0.836, 5.77, 11.129], [0.93, 4.804, 9.751], [6.157, 9.22, 16.357], [6.732, 7.698, 16.226], [4.187, 0.811, 6.02], [7.568, 8.087, 6.122], [6.368, 3.982, 8.198], [7.666, 4.291, 5.923], [4.084, 9.612, 11.264], [9.73, 7.758, 7.603], [4.13, 2.878, 15.0], [4.166, 2.169, 8.214], [8.235, 1.314, 13.444], [9.373, 4.705, 7.857], [8.631, 2.54, 12.425], [0.933, 1.113, 12.44], [0.202, 10.273, 12.793], [4.89, 8.663, 6.475], [4.648, 9.429, 16.911], [5.397, 0.297, 13.797], [4.701, 4.069, 10.478], [6.791, 9.133, 10.667], [6.617, 1.145, 13.139], [3.679, 10.112, 8.314], [10.27, 10.38, 7.33], [7.308, 10.319, 9.6], [9.988, 9.17, 8.344], [6.169, 7.696, 6.931], [6.127, 0.39, 8.496], [6.027, 7.756, 10.084], [2.546, 5.277, 13.712], [9.416, 6.224, 5.573], [9.2, 7.764, 6.068], [9.639, 3.024, 9.994], [9.902, 5.969, 11.736], [4.579, 9.842, 12.762], [1.587, 7.142, 10.672], [1.28, 8.707, 10.537], [8.571, 9.499, 9.021], [10.389, 3.931, 8.87], [4.549, 8.19, 10.607], [7.785, 1.163, 10.354], [7.259, 3.807, 10.65], [2.504, 9.598, 11.087], [9.032, 10.456, 13.011], [9.216, 4.729, 6.227], [3.746, 9.859, 6.694], [6.428, 7.874, 8.554], [5.076, 3.48, 6.065], [2.205, 9.547, 6.153], [0.645, 10.102, 5.997], [0.906, 2.618, 6.328], [0.977, 9.071, 8.964], [0.717, 1.18, 5.525], [1.867, 5.026, 12.191], [3.995, 2.358, 6.594], [5.842, 6.102, 6.632], [2.51, 2.918, 6.202], [4.596, 0.791, 8.976], [4.455, 0.609, 10.569], [0.59, 2.769, 7.948], [10.373, 3.712, 5.651], [0.061, 9.174, 11.503], [10.183, 8.895, 5.302], [6.281, 6.153, 10.342], [8.603, 1.616, 14.969], [1.444, 5.704, 14.786], [9.663, 4.611, 22.876], [6.095, 8.727, 19.013], [8.228, 6.924, 17.335], [2.362, 5.909, 18.877], [0.914, 0.476, 23.169], [6.163, 8.384, 24.266], [2.659, 3.138, 24.268], [6.163, 9.858, 22.876], [4.376, 0.563, 21.034], [9.726, 1.693, 20.464], [6.162, 1.886, 22.683], [0.853, 8.393, 20.581], [7.93, 8.638, 20.82], [4.411, 1.841, 24.641], [0.912, 1.846, 24.641], [4.288, 8.514, 20.701], [8.028, 4.795, 19.439], [9.662, 3.14, 24.268], [2.664, 9.861, 22.882], [7.726, 9.962, 19.188], [6.159, 3.136, 24.268], [9.24, 0.869, 18.73], [0.913, 7.094, 24.642], [9.666, 8.388, 24.27], [4.303, 9.731, 19.015], [2.663, 1.888, 22.683], [5.557, 3.584, 15.105], [4.412, 0.474, 23.168], [4.41, 5.722, 23.161], [5.912, 1.958, 20.585], [6.166, 7.134, 22.679], [0.9, 5.819, 21.037], [7.908, 1.841, 24.639], [1.878, 2.158, 17.488], [7.936, 5.978, 21.087], [2.752, 1.764, 20.59], [7.913, 7.091, 24.635], [0.912, 5.727, 23.165], [6.069, 7.387, 20.582], [0.908, 4.288, 24.694], [0.747, 3.907, 17.303], [1.542, 2.925, 19.465], [4.249, 3.085, 20.418], [4.411, 4.282, 24.689], [0.769, 4.814, 19.249], [3.001, 0.913, 18.735], [9.668, 1.89, 22.684], [2.663, 8.386, 24.268], [4.498, 6.031, 20.923], [8.14, 4.818, 17.36], [3.455, 2.845, 16.473], [9.587, 3.617, 20.047], [7.911, 4.284, 24.69], [8.966, 8.442, 18.493], [9.665, 9.861, 22.881], [7.888, 0.893, 20.974], [9.562, 6.818, 15.9], [6.162, 4.608, 22.876], [9.631, 7.529, 20.539], [1.064, 0.828, 16.439], [4.414, 7.089, 24.635], [2.661, 7.138, 22.681], [9.673, 7.14, 22.682], [2.826, 8.458, 18.632], [7.911, 5.723, 23.163], [0.923, 0.825, 21.053], [2.659, 4.61, 22.879], [7.912, 0.472, 23.168], [4.415, 9.531, 24.693], [7.911, 9.533, 24.694], [0.915, 9.536, 24.698], [2.585, 7.353, 20.393], [4.315, 1.343, 14.415], [5.724, 4.93, 12.93], [7.064, 2.314, 16.908], [2.432, 2.615, 11.24], [4.56, 4.793, 18.5], [9.713, 10.254, 16.082], [6.101, 9.777, 14.802], [3.788, 6.267, 13.7], [6.667, 6.272, 18.911], [10.066, 4.575, 15.536], [0.616, 9.349, 14.068], [6.731, 3.341, 19.41], [6.007, 0.773, 19.008], [9.682, 6.104, 18.98], [9.222, 7.613, 13.474], [2.35, 8.137, 16.073]]}, "structure_after_r2SCAN": {"cell_angstrom": [10.5, 10.5, 30.0], "elements": "Si Si Si O O Si O Si O O O O O Si O Si O Si O O O Si O O Si O O O O O Si Si Si O Si Si O Si O O O O Si O Si O O O O O Si Si O O O Si Si O O O Si O O Si O O O O O O O O O O Hf O Hf Hf Hf O O Hf O O O O O O Hf Hf O Hf Hf O O Hf Hf O O Hf Hf Hf O O O Hf O Hf O Hf Hf O O O O O Hf O O Hf O O O O O O O O O O Hf O O O O O Hf O O Hf O O O Hf O Ba Ba Ba Ba Pb O O O Pb O O O O Ba Ba", "tags": "0111111110000101010111011111001000110011111001111100000000010000100101112111222211211221122121221212212121112212111211221111212112112221212222211111111111111111", "positions_angstrom": [[6.223, 4.49, 6.671], [6.044, 4.475, 9.793], [8.328, 2.61, 10.839], [3.042, 3.585, 13.783], [7.028, 9.936, 16.991], [0.775, 5.775, 11.096], [0.919, 4.836, 9.708], [5.907, 9.031, 16.244], [6.491, 7.52, 16.051], [4.187, 0.811, 6.02], [7.568, 8.087, 6.122], [6.368, 3.982, 8.198], [7.666, 4.291, 5.923], [4.025, 9.581, 11.19], [9.73, 7.758, 7.603], [3.972, 2.748, 14.87], [4.166, 2.169, 8.214], [8.12, 1.235, 13.417], [9.373, 4.705, 7.857], [8.555, 2.489, 12.437], [0.83, 1.04, 12.513], [0.082, 10.191, 12.797], [4.89, 8.663, 6.475], [4.392, 9.223, 16.771], [5.293, 0.206, 13.705], [4.707, 4.013, 10.49], [6.763, 9.118, 10.661], [6.512, 1.061, 13.06], [3.679, 10.112, 8.314], [10.27, 10.38, 7.33], [7.302, 10.309, 9.603], [9.988, 9.17, 8.344], [6.169, 7.696, 6.931], [6.127, 0.39, 8.496], [5.994, 7.746, 10.068], [2.452, 5.184, 13.657], [9.416, 6.224, 5.573], [9.2, 7.764, 6.068], [9.658, 3.02, 10.015], [9.82, 5.997, 11.64], [4.548, 9.697, 12.679], [1.566, 7.143, 10.696], [1.23, 8.699, 10.542], [8.571, 9.499, 9.021], [10.389, 3.931, 8.87], [4.488, 8.193, 10.473], [7.784, 1.164, 10.326], [7.284, 3.821, 10.634], [2.444, 9.616, 11.065], [8.909, 10.389, 12.945], [9.216, 4.729, 6.227], [3.746, 9.859, 6.694], [6.428, 7.874, 8.554], [5.076, 3.48, 6.065], [2.205, 9.547, 6.153], [0.645, 10.102, 5.997], [0.906, 2.618, 6.328], [0.977, 9.071, 8.964], [0.717, 1.18, 5.525], [1.739, 4.971, 12.157], [3.995, 2.358, 6.594], [5.842, 6.102, 6.632], [2.51, 2.918, 6.202], [4.596, 0.791, 8.976], [4.426, 0.595, 10.559], [0.59, 2.769, 7.948], [10.373, 3.712, 5.651], [-0.024, 9.165, 11.441], [10.183, 8.895, 5.302], [6.24, 6.148, 10.342], [8.427, 1.485, 14.959], [1.376, 5.571, 14.77], [9.324, 4.366, 22.725], [5.782, 8.495, 18.883], [7.951, 6.674, 17.18], [2.048, 5.766, 18.723], [0.574, 0.231, 23.018], [5.823, 8.139, 24.115], [2.319, 2.893, 24.117], [5.823, 9.613, 22.726], [4.041, 0.326, 20.872], [9.382, 1.471, 20.322], [5.823, 1.641, 22.532], [0.51, 8.178, 20.462], [7.606, 8.388, 20.705], [4.071, 1.596, 24.49], [0.573, 1.601, 24.49], [3.978, 8.282, 20.565], [7.728, 4.564, 19.269], [9.323, 2.895, 24.118], [2.324, 9.616, 22.732], [7.402, 9.712, 19.096], [5.82, 2.892, 24.117], [8.935, 0.618, 18.575], [0.573, 6.849, 24.491], [9.326, 8.144, 24.119], [4.007, 9.534, 18.912], [2.324, 1.643, 22.532], [5.398, 3.444, 15.009], [4.073, 0.229, 23.017], [4.071, 5.478, 23.011], [5.593, 1.723, 20.456], [5.826, 6.89, 22.528], [0.554, 5.599, 20.876], [7.569, 1.596, 24.488], [1.674, 2.01, 17.339], [7.612, 5.715, 20.927], [2.436, 1.554, 20.443], [7.574, 6.846, 24.484], [0.572, 5.483, 23.014], [5.751, 7.134, 20.435], [0.569, 4.043, 24.544], [0.515, 3.745, 17.126], [1.359, 2.81, 19.296], [3.958, 2.856, 20.323], [4.072, 4.037, 24.538], [0.477, 4.63, 19.078], [2.729, 0.734, 18.578], [9.329, 1.646, 22.534], [2.324, 8.142, 24.117], [4.177, 5.794, 20.764], [7.845, 4.584, 17.188], [3.27, 2.664, 16.322], [9.312, 3.373, 19.837], [7.571, 4.039, 24.54], [8.64, 8.2, 18.365], [9.326, 9.616, 22.73], [7.56, 0.646, 20.824], [9.277, 6.598, 15.72], [5.822, 4.363, 22.725], [9.313, 7.277, 20.409], [0.798, 0.701, 16.335], [4.074, 6.844, 24.484], [2.322, 6.893, 22.53], [9.334, 6.895, 22.531], [2.475, 8.338, 18.523], [7.572, 5.478, 23.013], [0.591, 0.645, 20.877], [2.32, 4.366, 22.729], [7.573, 0.228, 23.017], [4.075, 9.286, 24.542], [7.572, 9.288, 24.543], [0.575, 9.292, 24.547], [2.251, 7.171, 20.257], [4.153, 1.238, 14.228], [5.722, 4.926, 13.01], [6.776, 2.097, 16.838], [2.342, 2.526, 11.3], [4.223, 4.559, 18.428], [9.435, 10.101, 16.192], [5.958, 9.7, 14.737], [3.704, 6.155, 13.62], [6.364, 6.04, 18.738], [9.928, 4.414, 15.325], [0.442, 9.18, 14.006], [6.443, 3.106, 19.303], [5.692, 0.548, 18.873], [9.363, 5.884, 18.803], [8.974, 7.588, 13.375], [2.095, 8.038, 15.976]]}, "run_times": ["melt and quench of 2 cells with the learned potential PET-MAD, 64 runs (160 atoms): 2,989 to 5,808 s each on 4 vCPUs (AMD EPYC, Intel Xeon).", "r²SCAN relaxation, 128 runs (160 atoms): 133 to 1,210 s each on 16 vCPUs (AMD EPYC, Intel Xeon).", "HSE06 single point, 4 runs (160 atoms): 426 to 1,100 s each on 16 vCPUs (AMD EPYC, Intel Xeon)."]}